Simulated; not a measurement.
{"fragment": "cyclo[CCCH2CH2CCCHCH]", "formula": "C8H6", "face": "Ru(0001)", "about": "Part of a network of reactions for the thermal atomic layer deposition of Ru on itself. The slab was cut from the crystal at rev-vdW-DF2's lattice (a = 2.711, c = 4.276 Å), and is 6.4 Å thick, with its lowest 50% of atoms held. In rev-vdW-DF2's tests of this slab with Cl, CO and an adatom, a finer k-mesh than the energies' moved an energy of adsorption by up to 0.01 eV (0.5%), a wider cell (where the site was the same) by 0.01 eV (0.6%), and more held layers by 0.07 eV (3.3%), where the percentages are of those energies' mean size.", "method": "Plane-wave PAW DFT. rev-vdW-DF2 made the structures and vibrations, from starts that learned potentials proposed, and r²SCAN+rVV10, optB88-vdW and RPBE are single points on those structures. optB88-vdW is close kin to rev-vdW-DF2, so their agreement shows little, and RPBE has no dispersion, so it binds large fragments too weakly. A star marks what is adsorbed. Each fragment is alone in its cell on a clean face, where a film that grows is crowded and rough. Energies are electronic, with no zero-point energy unless they say so. The slab is Ru64, with its lowest 32 atoms held, in a cell of 1.02 nm² by 22.5 Å, with a dipole correction. Its k-mesh is 2×2 shifted for structures and 3×3 shifted for energies, which are extrapolated from a Gaussian smearing of 0.2 eV. Each energy had a search for lower electronic states. rev-vdW-DF2's also tested for a magnet, and the other methods have spin only where it found one. Free molecules and solids were relaxed in rev-vdW-DF2 too, in cells and meshes of their own, and each method has one cutoff for them and the slab. Atoms count as bonded within 1.22 times the sum of their covalent radii plus 0.1 Å, and hollows of different stacking aren't told apart. Wavenumbers are with the slab held still, so by the reduced mass the stretch of a bond to one of its atoms is too low, by up to about half where that atom is much the lighter.", "search": "The learned potential PET-MAD relaxed 112 starts, which were made by docking it at random sites. It then tried 96 changes to the lowest. Another learned potential relaxed 144 more starts. DFT relaxed 3 of the proposed structures.", "known_errors": ["Against 9 binding energies of H, O and small molecules on Ru, Rh and Ir, derived from measurements, the mean absolute error was 0.33 eV (29% of the mean size) in rev-vdW-DF2, 0.49 (43%) in r²SCAN+rVV10, 0.33 (29%) in optB88-vdW and 0.29 (25%) in RPBE. In rev-vdW-DF2, all of them were too strong. RPBE's error is mostly that of NH₃ and two alkanes, which it binds too weakly or not at all. In rev-vdW-DF2, 7 differences between them of over 0.2 eV (0.61 on average) were 25% off, and 100% had the right sign. So rev-vdW-DF2 missed our pass mark (0.2 eV and 25%, with differences under 50% off and 85% right in sign). Trends between faces are barely tested. No measured case had a halogen, a precursor or a large ligand, or was on Mo or a compound.", "A random 75 early fragments were searched again, about three times as hard and from another seed. In rev-vdW-DF2 that found a state over 0.1 eV lower (3% of a mean formation energy) in 6 of them, by at most 0.8 eV. The larger ones among them had had about 50 to 65 starts on PET-MAD, where later ones have 112."], "first_starts_that_became_something_else_on_PET-MAD": {"cyclo[CCCCH2CH2CCCH]* + H*": 4, "CHCC(C)CH2CH2CC* + H*": 1}, "formation_energy_eV": {"reaction": "8 CH4(g) → cyclo[CCCH2CH2CCCHCH]* + 13 H2(g)", "rev-vdW-DF2": 7.41, "r²SCAN+rVV10": 8.38, "optB88-vdW": 7.62, "RPBE": 10.34, "range": "2.93 eV, 35% of their mean size (0.97 eV without RPBE)", "signs": "agree"}, "in_rev-vdW-DF2": {"bonded": "C to 2 Ru (×4); C to 1 Ru (×2)", "bonds_to_the_slab_Å": {"C1–Ru(s)": [2.01, 2.23], "C2–Ru(s)": [2.07, 2.18], "C9–Ru(s)": [2.11, 2.17], "C10–Ru(s)": [1.99, 2.22], "C11–Ru(s)": [2.27], "C13–Ru(s)": [2.39]}, "own_bonds_Å": {"C1–C2": 1.4, "C2–C3": 1.52, "C3–C6": 1.55, "C6–C9": 1.52, "C9–C10": 1.41, "C10–C11": 1.47, "C1–C13": 1.47, "C11–C13": 1.42}, "bader_charge_e": -0.95, "bader_charges_e": {"C1": -0.29, "C2": -0.24, "C3": 0.05, "C6": 0.05, "C9": -0.25, "C10": -0.28, "C11": -0.09, "C13": -0.07}, "work_function_eV": {"clean": 5.3, "with_it": 4.37}, "d_band_centre_of_the_bonded_atoms_when_clean_eV": -1.46, "largest_move_of_a_slab_atom_Å": 0.19, "wavenumbers_cm-1": "116 149 170 193 235 266 307 375 392 428 442 486 574 611 696 756 771 788 826 851 859 924 1000 1005 1017 1079 1140 1155 1251 1269 1275 1306 1351 1387 1413 1427 2870 2924 2937 2988 3056 3069", "poses_and_their_eV_above_it_on_the_structures_mesh": [["C to 2 Ru (×4); C to 1 Ru (×2)", 0.0], ["C to 3 Ru (×4); C to 1 Ru (×2)", 0.17]], "structure_Å": "C1 0.00 0.00 1.65; C2 0.77 1.17 1.74; C3 1.75 1.56 2.83; H4 1.22 1.80 3.77; H5 2.25 2.50 2.52; C6 2.82 0.46 3.06; H7 3.77 0.93 3.39; H8 2.50 -0.22 3.86; C9 3.03 -0.35 1.79; C10 2.32 -1.56 1.61; C11 1.13 -2.13 2.23; H12 1.20 -3.05 2.82; C13 -0.04 -1.33 2.27; H14 -0.91 -1.64 2.84; Ru(s) 1.64 -0.03 0.15; Ru(s) -1.17 -0.10 0.02; Ru(s) 0.27 2.30 0.08; Ru(s) 4.29 -0.05 0.13; Ru(s) 3.06 -2.47 0.00; Ru(s) 0.22 -2.47 0.18"}, "run_times": ["a search for a fragment's poses with the learned potential PET-MAD (78 atoms): 394 s on 16 vCPUs (AMD EPYC).", "relaxations with a learned potential, and not DFT (78 atoms): 28 s on one shared H100.", "rev-vdW-DF2 relaxation of a slab, 4 runs (64 to 78 atoms): 29 to 294 s each on 16 vCPUs (AMD EPYC, Intel Xeon).", "rev-vdW-DF2 single point on a slab, with a search for lower electronic states, 3 runs (64 to 78 atoms): 16 to 310 s each on 16 vCPUs (AMD EPYC).", "r²SCAN+rVV10 single point on a slab, with a search for lower electronic states, 2 runs (64 to 78 atoms): 130 to 188 s each on 16 vCPUs (AMD EPYC).", "optB88-vdW single point on a slab, with a search for lower electronic states, 2 runs (64 to 78 atoms): 32 to 67 s each on 16 vCPUs (AMD EPYC).", "RPBE single point on a slab, with a search for lower electronic states, 2 runs (64 to 78 atoms): 24 to 53 s each on 16 vCPUs (AMD EPYC).", "rev-vdW-DF2 force constants of an adsorbate by finite differences in the DFT code, 3 runs (78 atoms): 328 to 520 s each on 16 vCPUs (AMD EPYC)."]}